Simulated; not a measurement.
{"formula": "KSi", "space_group": "P-43n", "property": "Bader charges", "method": {"name": "r²SCAN, with Bader's analysis of the density", "program": "our DFT code", "known_error": "In our tests on over 100 crystals, our DFT code's and VASP's mean charges of an element differed by 0.01 e in the median, and by about 0.3 e at most, in perchlorates, where our DFT code's match a calculation with all the electrons."}, "notes": ["A Bader charge is not an oxidation state: in a salt it's usually smaller, and in an alloy it also counts how the atoms share the space.", "Our own script averages the atoms' charges, and gives any maximum of the density on a bond between two like atoms of a non-metal or metalloid to those atoms.", "The remaining notes are on the crystal's structure and ground state.", "The gap in r²SCAN is typically 20 to 30% too narrow, by our tests."], "values": {"mean_charges_e": {"K": 0.75, "Si": -0.75}, "mean_basin_volumes_Å3": {"K": 24.5, "Si": 38.3}}, "structure": {"cell": {"a": 12.621}, "sites": [["K", "8e", 0.1663, 0.1663, 0.1663], ["K", "24i", 0.0658, 0.1407, 0.6634], ["Si", "8e", 0.4324, 0.4324, 0.4324], ["Si", "24i", 0.0623, 0.4269, 0.6831]], "relaxed_in": "r²SCAN", "starting_structure": "a measured one from the Crystallography Open Database"}, "ground_state": {"method": "r²SCAN", "program": "our DFT code", "energy_above_hull_meV_per_atom": 0, "magnetic_order": "none"}, "run_times": {"this_property": ["Our DFT code, r²SCAN single point with Bader charges (64 atoms, 3×3×3 k-mesh): 38 s on 16 vCPUs (AMD EPYC)."]}}